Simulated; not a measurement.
{"formula": "Hg2GeO4", "space_group": "Fddd", "property": "point defect", "of": {"defect": "Hg vacancy"}, "method": {"name": "r²SCAN+rVV10 supercell at one k-point, searched from several starting structures in PBEsol, corrected for its size, and set against HSE06's band edges", "program": "VASP 6.6.1, with our DFT code for the band edges and the permittivity, and pydefect 0.10.1 for the correction", "known_error": "This sort of defect wasn't checked systematically, but donors' levels deeper than 0.1 eV were 0.4 eV from measured ones on average, and anion vacancies' 0.6 eV, and localised holes were up to 0.8 eV too deep; formation energies were 0.5 eV off for Schottky and Frenkel pairs, nearly all in halides, and a like calculation of neutral oxygen vacancies was 0.8 eV off."}, "notes": ["Charges from +2 to −2 were calculated, in a supercell of 56 atoms whose images lie 10.2 Å apart. There, at one mean-value k-point, away from Γ, VASP relaxed 18 defect structures with PBEsol, and then, with r²SCAN+rVV10, the best at each charge that the defect held. A relaxation stops, often at its first step in the second functional, once it is predicted to gain under 4 meV more in the first or 8 meV in the second, and that gain is counted. One that runs out of steps may have up to 50 meV left. The size correction (after Kumagai and Oba) uses a static permittivity of 8.8 to 14.6 by axis.", "The remaining notes are on the crystal's structure and ground state.", "The gap in r²SCAN+rVV10 is typically 20 to 30% too narrow, by our tests."], "caution": "Some of these results are doubtful; see the notes after them.", "structure": {"origin_choice": 2, "cell": {"a": 6.639, "b": 10.483, "c": 11.529}, "sites": [["Hg", "16f", 0.125, 0.4512, 0.125], ["Ge", "8a", 0.125, 0.125, 0.125], ["O", "32h", 0.0187, 0.268, 0.4584]], "relaxed_in": "r²SCAN+rVV10", "starting_structure": "a measured one from the Crystallography Open Database"}, "values": {"host_band_gap_eV": 2.29, "stable_charges": [0, -1, -2], "further_charges_may_be_stable": true, "transition_levels": [{"charges": "0/-1", "above_valence_band_eV": null, "below_conduction_band_eV": null}, {"charges": "-1/-2", "above_valence_band_eV": 1.26, "below_conduction_band_eV": 1.02, "kind": "hole localised at the defect"}], "formation_energy_with_fermi_level_at_valence_band_top_eV": {"0": 4.26, "-1": 5.11, "-2": 6.38}, "formation_energy_with_fermi_level_in_mid_gap_eV": 3.97, "growth_for_these_energies": {"chemical_potentials_from_elements_at_0_K_eV": {"Hg": -0.01}, "in_equilibrium_with": ["the phases into which the crystal would decompose, in its place", "solid GeO₂ from the Materials Project", "solid HgO from the Materials Project", "solid Hg₆Ge₂O₇ (structure by analogy)"]}, "unpaired_electrons": {"0": 0, "-1": 1, "-2": 0}}, "ground_state": {"method": "r²SCAN+rVV10", "program": "our DFT code", "energy_above_hull_meV_per_atom": 18, "magnetic_order": "none"}, "notes_on_the_results": {"notes": ["Aligned by the mean electrostatic potential, HSE06's valence-band top lies 0.64 eV below r²SCAN+rVV10's, and its conduction-band bottom 0.28 eV above r²SCAN+rVV10's, whose gap is 1.37 eV with the supercell's settings. These values leave out spin–orbit coupling, which hardly changes the ground state's gap. Unless it is said below, a deep level stays put while those edges move, so its depth changes by that edge's shift.", "The level (0/−1) isn't settled, since if the localised hole comes out too deep, it comes out too near the valence band. The crossing (0/−2) doesn't depend on that, and lies 1.06 eV above the valence-band top. At the level (−1/−2) the hole is localised on and around one O (one with 1 Ge and 2 Hg neighbours). Its energy is taken from the orbital that it empties, in the distorted cell with that orbital filled, since r²SCAN would spread it out, and moves with the valence-band top from r²SCAN to HSE06. In our tests holes that spread this far over their neighbours came out 0.2 to 0.3 eV too deep in a cell of the usual size. It isn't clear whether one of its orbitals shifts with a band edge from r²SCAN to HSE06, which leaves its donor level (between 1.42 and 2.29 eV below the conduction-band bottom) unsettled.", "At a charge of −2, its 2 nearest O (at first 2.07 Å away) move about 0.05 Å outwards. At a charge of 0, one O atom nearby moves 3.3 Å, into the empty site, and then has 1 O at 1.49 Å. At a charge of −1 the defect has the localised hole. 34% of its orbital is on one O, with 24% on one Hg and 24% in all on three more O, up to 4.5 Å away. The first O's bond to Ge, of 1.74 Å, lengthens by 0.05 Å, and its 2 bonds to Hg, of 2.43 Å, change by between −0.12 and +0.12 Å.", "By these energies the crystal can't form from O₂ at 1000 K and 1 bar (−1.10 eV for O), so, of the growths that its competing phases allow, the one that needs the least of that gas is taken, whether or not it is the best. These energies put the crystal 18 meV per atom above its competing phases of other formulas, which is within the functional's error, so it is taken as level with them, which narrows the chemical potentials' range or fixes them.", "The following capture's numbers are only for information, and aren't settled, since the carrier is loosely trapped, and in GaN such a one's emission came out 0.8 eV too low. At a charge of −1 the defect can capture an electron from the conduction-band bottom, which frees 1.02 eV. The atoms then move, by 3.0 amu^½ Å in mass-weighted distance, and give 0.61 eV to phonons, so the emission peaks at 0.41 eV. Of that relaxation, 0.28 eV is the correction for the cell's size, mostly for the ions' polarisation beyond it. The motion and its forces are only those within the cell. By the forces that set off that motion, the phonons' mean energy is 59 meV, and so the Huang–Rhys factor is 10. That makes the band 0.45 eV wide at half its height in the cold, and 0.50 eV at 300 K. The two states' parabolas cross 0.07 eV up, which is the classical barrier to capture without light. Any error in HSE06's gap passes into these energies.", "At a charge of 0 or above, the vacancy's holes can bond the anions around it in many ways. So further starting structures brought those anions together, or moved one towards the empty site. The most promising new structures, if any, were also relaxed in r²SCAN+rVV10, and count where it finds them clearly lower. A still lower one isn't ruled out. At a charge of +1, r²SCAN+rVV10's own state would be stable. It is left out, since this method can't put a further hole's energy on the same footing as the trapped first one's, so the defect may well turn positive.", "These further numbers aren't settled. A state at a charge of +1 isn't counted, since this method can't put a further, loosely held hole on the same footing as the trapped first one. If it is counted, then by r²SCAN+rVV10's own states, at +2, +1, 0, −1 and −2, without the trapped one, (+1/0) lies 0.94 eV above the valence-band top.", "With the Fermi level at the valence-band top, Ge on Hg's site and a distant vacancy of Ge together cost 4.0 eV less, so there this vacancy may turn into such a pair. By this method a hole also traps itself in the perfect crystal, by perhaps 0.29 eV, so no more than the rest of its depth binds it to the defect.", "These numbers aren't settled, and are only for information. Counted from the valence-band top, the runs put the level (0/−1) at 0.85 eV.", "The charge −1 is stable by only 0.21 eV, which is within this method's error, so it may not be stable at all. Only the nearest neighbours are listed, so longer bonds may be left out.", "The remaining notes are on the crystal's structure and ground state.", "Learned potentials relaxed some other structures of this formula and put them higher, and DFT didn't calculate them, so one may still be lower."]}, "run_times": {"this_property": ["Our DFT code, r²SCAN single point, 2 runs (14 atoms): 8 s (45 k-points) and 15 s (6×6×6 k-mesh) on 4 vCPUs (AMD EPYC).", "Our DFT code, r²SCAN single point with band energies, 3 runs (14 atoms): from 8 s (45 k-points, bands at 12 k-points) to 14 s (45 k-points, bands at 58 k-points) on 4 vCPUs (AMD EPYC), summing to 33 s.", "Our DFT code, HSE06 single point with band energies (14 atoms, 105 k-points, bands at 3 k-points): 2.0 min on 16 vCPUs (AMD EPYC).", "Our DFT code, r²SCAN DFPT Γ-point phonons, permittivity and Born charges with their ground state (14 atoms, 5×5×5 k-mesh, further k-points of its own for the field's response): 86 s on 16 vCPUs (AMD EPYC).", "pydefect, finite-size charge corrections, 18 runs: 1 to 3 s each on 4 vCPUs (AMD EPYC), summing to 36 s.", "Its runs, timed or not, include those on the perfect crystal, and any on an element, but not those behind its hull of competing phases."]}}